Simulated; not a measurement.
{"formula": "BaBe2Si2O7", "space_group": "Pnma", "property": "effective masses", "method": {"name": "r²SCAN without spin–orbit coupling or phonons, as the bare bands' conductivity masses, averaged over each edge's carriers at 300 K", "program": "The DFT code and BoltzTraP2 26.3.1", "known_error": "We have no test on bands as narrow as its holes', whose masses depend strongly on the functional, and whose real carriers often hop as small polarons, while in our tests the electrons' masses of 12 semiconductors were 8% off HSE06's."}, "notes": ["A carrier's mass is the harmonic mean over directions.", "The distance to the next band is the least at one k-point, among the states within 0.1 eV of the edge.", "Coordinates of k are in the reciprocal axes of the conventional cell.", "The remaining notes are on the crystal's structure and ground state.", "The gap in r²SCAN is typically 20 to 30% too narrow, by our tests."], "structure": {"cell": {"a": 9.812, "b": 11.677, "c": 4.676}, "sites": [["Ba", "4c", 0.1517, 0.25, 0.2492], ["Be", "8d", 0.1627, 0.0007, 0.7013], ["Si", "8d", 0.0884, 0.6217, 0.199], ["O", "4c", 0.3548, 0.25, 0.7937], ["O", "8d", 0.0702, 0.1143, 0.7172], ["O", "8d", 0.108, 0.6126, 0.857], ["O", "8d", 0.1878, 0.5292, 0.3571]], "relaxed_in": "r²SCAN", "starting_structure": "a measured one from the Crystallography Open Database"}, "values": {"electron_mass_mₑ": 0.46, "electron_masses_by_direction_mₑ": {"along b": 0.43, "along a": 0.46, "along c": 0.5}, "electron_density_of_states_mass_mₑ": 0.45, "effective_density_of_conduction_states_at_300_K_per_cm3": 7.6e+18, "conduction_bottom_at": "Γ", "distance_to_the_next_conduction_band_eV": 0.45, "hole_mass_mₑ": 8.0, "hole_masses_by_direction_mₑ": {"along a": 5.9, "along b": 7.0, "along c": 16}, "hole_density_of_states_mass_mₑ": 11, "effective_density_of_valence_states_at_300_K_per_cm3": 8.8e+20, "valence_top_at": "near k = (0, 0, 0.22)", "distance_to_the_next_valence_band_eV": 0.0}, "ground_state": {"method": "r²SCAN", "program": "dft", "energy_above_hull_meV_per_atom": 0, "magnetic_order": "none"}, "run_times": {"this_property": ["r²SCAN single point with band energies, 6 runs (48 atoms, 16 k-points): from 15 s (bands at 28 k-points) to 72 s (bands at 320 k-points) on 16 vCPUs, summing to 4.5 min.", "r²SCAN single point with band energies (48 atoms, 16 k-points, bands at 1 k-point): 22 s on 4 vCPUs (AMD EPYC).", "BoltzTraP2, band interpolation and Boltzmann transport (48 atoms, 9 bands, 435 irreducible k-points): 10 s on 4 vCPUs (AMD EPYC).", "Together these used 74 vCPU-minutes."]}}